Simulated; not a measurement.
{"formula": "Ag2SnTe2S", "space_group": "Cmc2_1", "property": "electronic permittivity and Born charges", "method": {"name": "HSE06 perturbation theory, with the ions held, on the structure from r²SCAN+rVV10", "program": "dft", "known_error": "In our tests of HSE06 on 19 crystals without moments, the electronic permittivity was typically 2% from the measured one, and at worst 35% too low."}, "notes": ["The structure's stability wasn't tested in HSE06.", "The values leave out spin–orbit coupling.", "The remaining notes are on the crystal's structure and ground state.", "r²SCAN+rVV10 puts Cu's and Ag's filled d levels too high, so such a compound's gap is typically 0.6 to 1.1 eV too narrow, and can close."], "caution": "Some of these results are doubtful; see the notes after them.", "structure": {"cell": {"a": 13.343, "b": 7.507, "c": 7.085}, "sites": [["Ag", "8b", 0.1448, 0.1743, 0], ["Sn", "4a", 0, 0.3425, 0.4975], ["Te", "8b", 0.1694, 0.1762, 0.6142], ["S", "4a", 0, 0.3503, 0.1368]], "relaxed_in": "r²SCAN+rVV10", "starting_structure": "a calculated one from the Alexandria database"}, "values": {"electronic_permittivity": null, "refractive_index": null, "principal_refractive_indices": null, "birefringence": null, "reflectance_below_the_gap": null, "electronic_polarisability_Å3_per_formula_unit": null, "electronic_permittivity_tensor": null, "born_charges_e": null}, "ground_state": {"method": "r²SCAN+rVV10", "program": "dft", "energy_above_hull_meV_per_atom": 72, "magnetic_order": "none"}, "notes_on_the_results": {"notes": ["The numbers that follow are only as calculated, and are too unsure to count as results. The response to a field didn't converge with the k-points of our usual mesh, and no finer one was run. The DFT code puts the error of ε∞ at 2.1.", "Electronic permittivity ε∞, with the ions held: 9.17 along a, 8.77 along b and 9.26 along c, with a mean of 9.07. Well below the gap and above the vibrations, the mean gives a refractive index of 3.011, and the birefringence is 0.082.", "Born charges in e, as means over directions: Ag +1.07, Sn +3.15, Te −1.36 (principal values −1.86, −1.15 and −1.08), S −2.56 (principal values −4.52, −1.62 and −1.54).", "Where the gap without exact exchange is narrow or closed, as it is here, HSE06's electronic permittivity can be far off."]}, "run_times": {"this_property": ["HSE06 single point (12 atoms, 3×3×3 k-mesh): 26 s on 16 vCPUs (AMD EPYC).", "HSE06 DFPT permittivity and Born charges with their ground state (12 atoms, 3×3×3 k-mesh, 6×6×6 k-mesh for the field's response in a reduced basis, 2×2×2 k-mesh for the exact exchange in that response): 56 min on 32 vCPUs (Intel Xeon).", "Together these used 30 vCPU-hours."]}}